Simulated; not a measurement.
{"series": "A free film of zinc blende (F-43m) ZnO with (110) faces, at its crystal's own lattice, bare", "what_changes": "the thickness", "about": "These values are gathered from the members' own records, and the series may have further members that aren't given here. A pair of members is compared in the methods that have both. The methods disagree on it if two put it in opposite orders, each by more than any stated margin, and it's otherwise too close to tell if one is within that margin. Signs are counted likewise. A percentage is null where the mean size is within the margin. Agreement between methods doesn't show that they're right.", "quantities": [{"quantity": "the mean surface energy of its two faces, in J/m²", "methods_and_checks": ["Single points, in VASP unless another code is named, on r²SCAN+rVV10 structures that the learned potential PET-MAD searched, at 0 K with static nuclei. One-shot HSE06 is HSE06's energy and levels on r²SCAN+rVV10's orbitals, without self-consistency. r²SCAN+rVV10's bare surface energies, as means over Wulff shapes, against 17 measured on oxides, nearly all by calorimetry on powders: 28% off on average (our mark is 25%), and 7 are too large in size; the changes between them are 79% off (mark 50%), and 37 of 49 go the right way. This missed our marks. The measurements disagree too: monoclinic ZrO2 has 3.45 J/m² by its heat of solution (Radha et al., 2009), and 1.93 by that of adsorbing water (Drazin and Castro, 2015). r²SCAN+rVV10's shifts of the outer atoms, against 18 from diffraction on TiO2, Al2O3, MgO and ZnO: 64% off on average (our mark is 40%), and 12 are too large in size; 16 of 18 have the right sign. This missed our marks. A search with twice the effort, from another seed, found a lower form, by over 0.02 J/m², in 0 of 40 bare films that keep their phase. The largest gain was 0.00 J/m², or 0% of their mean surface energy. The records give the forms so found, but a film with no such start may have missed as much."], "members": [{"member": "3 layers", "r²SCAN+rVV10": 1.367, "r²SCAN": 1.197, "PBEsol": 1.08, "LDA": 1.247, "one-shot HSE06": 1.066, "HSE06": 1.063}, {"member": "5 layers", "r²SCAN+rVV10": 1.341, "r²SCAN": 1.161, "PBEsol": 1.042, "LDA": 1.204, "one-shot HSE06": 1.033, "HSE06": 1.029}, {"member": "7 layers", "r²SCAN+rVV10": 1.34, "r²SCAN": 1.157, "PBEsol": 1.038, "LDA": 1.2, "one-shot HSE06": 1.029, "HSE06": 1.026}, {"member": "8 layers", "r²SCAN+rVV10": 1.34, "r²SCAN": 1.156, "PBEsol": 1.036, "LDA": 1.2, "one-shot HSE06": 1.027, "HSE06": 1.024}, {"member": "10 layers", "r²SCAN+rVV10": 1.34, "r²SCAN": 1.155, "PBEsol": 1.036, "LDA": 1.199, "one-shot HSE06": 1.026}, {"member": "11 layers", "r²SCAN+rVV10": 1.34, "r²SCAN": 1.155, "PBEsol": 1.036, "LDA": 1.194, "one-shot HSE06": 1.029}, {"member": "14 layers", "r²SCAN+rVV10": 1.339, "r²SCAN": 1.153, "PBEsol": 1.034, "LDA": 1.197, "one-shot HSE06": 1.025}], "agreement": {"margin": 0.02, "all methods": {"on_each_member's_sign": {"agree": 7, "disagree": 0}, "on_each_pair's_order": {"agree": 6, "disagree": 0, "too_close_to_tell": 15}}, "r²SCAN against r²SCAN+rVV10": {"on_each_member's_sign": {"agree": 7, "disagree": 0}, "on_each_pair's_order": {"agree": 6, "disagree": 0, "too_close_to_tell": 15}, "mean_difference": -0.182, "mean_absolute_difference_as_percent_of_the_mean_size": 13.5, "mean_absolute_difference_in_changes_between_members_as_percent_of_their_mean_size": null}, "PBEsol against r²SCAN+rVV10": {"on_each_member's_sign": {"agree": 7, "disagree": 0}, "on_each_pair's_order": {"agree": 6, "disagree": 0, "too_close_to_tell": 15}, "mean_difference": -0.301, "mean_absolute_difference_as_percent_of_the_mean_size": 22.4, "mean_absolute_difference_in_changes_between_members_as_percent_of_their_mean_size": null}, "LDA against r²SCAN+rVV10": {"on_each_member's_sign": {"agree": 7, "disagree": 0}, "on_each_pair's_order": {"agree": 6, "disagree": 0, "too_close_to_tell": 15}, "mean_difference": -0.138, "mean_absolute_difference_as_percent_of_the_mean_size": 10.3, "mean_absolute_difference_in_changes_between_members_as_percent_of_their_mean_size": null}, "one-shot HSE06 against r²SCAN+rVV10": {"on_each_member's_sign": {"agree": 7, "disagree": 0}, "on_each_pair's_order": {"agree": 6, "disagree": 0, "too_close_to_tell": 15}, "mean_difference": -0.31, "mean_absolute_difference_as_percent_of_the_mean_size": 23.1, "mean_absolute_difference_in_changes_between_members_as_percent_of_their_mean_size": null}, "HSE06 against r²SCAN+rVV10": {"on_each_member's_sign": {"agree": 4, "disagree": 0}, "on_each_pair's_order": {"agree": 3, "disagree": 0, "too_close_to_tell": 3}, "mean_difference": -0.312, "mean_absolute_difference_as_percent_of_the_mean_size": 23.1, "mean_absolute_difference_in_changes_between_members_as_percent_of_their_mean_size": null}}}, {"quantity": "the film's energy over the compound's usual crystal, in meV per cation", "methods_and_checks": ["Single points, in VASP unless another code is named, on r²SCAN+rVV10 structures that the learned potential PET-MAD searched, at 0 K with static nuclei. One-shot HSE06 is HSE06's energy and levels on r²SCAN+rVV10's orbitals, without self-consistency. r²SCAN+rVV10's bare surface energies, as means over Wulff shapes, against 17 measured on oxides, nearly all by calorimetry on powders: 28% off on average (our mark is 25%), and 7 are too large in size; the changes between them are 79% off (mark 50%), and 37 of 49 go the right way. This missed our marks. The measurements disagree too: monoclinic ZrO2 has 3.45 J/m² by its heat of solution (Radha et al., 2009), and 1.93 by that of adsorbing water (Drazin and Castro, 2015). r²SCAN+rVV10's shifts of the outer atoms, against 18 from diffraction on TiO2, Al2O3, MgO and ZnO: 64% off on average (our mark is 40%), and 12 are too large in size; 16 of 18 have the right sign. This missed our marks. A search with twice the effort, from another seed, found a lower form, by over 0.02 J/m², in 0 of 40 bare films that keep their phase. The largest gain was 0.00 J/m², or 0% of their mean surface energy. The records give the forms so found, but a film with no such start may have missed as much."], "members": [{"member": "3 layers", "r²SCAN+rVV10": 848.2, "r²SCAN": 745.3, "PBEsol": 670.1, "LDA": 771.6, "one-shot HSE06": 670.8, "HSE06": 668.5}, {"member": "5 layers", "r²SCAN+rVV10": 506.2, "r²SCAN": 441.0, "PBEsol": 393.9, "LDA": 452.5, "one-shot HSE06": 399.3, "HSE06": 397.9}, {"member": "7 layers", "r²SCAN+rVV10": 366.3, "r²SCAN": 319.0, "PBEsol": 284.2, "LDA": 325.8, "one-shot HSE06": 290.8, "HSE06": 289.8}, {"member": "8 layers", "r²SCAN+rVV10": 322.6, "r²SCAN": 281.1, "PBEsol": 250.1, "LDA": 286.7, "one-shot HSE06": 256.9, "HSE06": 255.9}, {"member": "10 layers", "r²SCAN+rVV10": 261.5, "r²SCAN": 228.2, "PBEsol": 202.7, "LDA": 231.9, "one-shot HSE06": 209.7}, {"member": "11 layers", "r²SCAN+rVV10": 239.2, "r²SCAN": 209.1, "PBEsol": 185.6, "LDA": 211.3, "one-shot HSE06": 193.2}, {"member": "14 layers", "r²SCAN+rVV10": 191.5, "r²SCAN": 167.7, "PBEsol": 148.6, "LDA": 169.2, "one-shot HSE06": 156.1}], "agreement": {"margin": 3.0, "all methods": {"on_each_member's_sign": {"agree": 7, "disagree": 0}, "on_each_pair's_order": {"agree": 21, "disagree": 0}}, "r²SCAN against r²SCAN+rVV10": {"on_each_member's_sign": {"agree": 7, "disagree": 0}, "on_each_pair's_order": {"agree": 21, "disagree": 0}, "mean_difference": -49.2, "mean_absolute_difference_as_percent_of_the_mean_size": 12.6, "mean_absolute_difference_in_changes_between_members_as_percent_of_their_mean_size": 12.3}, "PBEsol against r²SCAN+rVV10": {"on_each_member's_sign": {"agree": 7, "disagree": 0}, "on_each_pair's_order": {"agree": 21, "disagree": 0}, "mean_difference": -85.8, "mean_absolute_difference_as_percent_of_the_mean_size": 21.9, "mean_absolute_difference_in_changes_between_members_as_percent_of_their_mean_size": 20.9}, "LDA against r²SCAN+rVV10": {"on_each_member's_sign": {"agree": 7, "disagree": 0}, "on_each_pair's_order": {"agree": 21, "disagree": 0}, "mean_difference": -40.9, "mean_absolute_difference_as_percent_of_the_mean_size": 10.5, "mean_absolute_difference_in_changes_between_members_as_percent_of_their_mean_size": 8.6}, "one-shot HSE06 against r²SCAN+rVV10": {"on_each_member's_sign": {"agree": 7, "disagree": 0}, "on_each_pair's_order": {"agree": 21, "disagree": 0}, "mean_difference": -79.8, "mean_absolute_difference_as_percent_of_the_mean_size": 20.4, "mean_absolute_difference_in_changes_between_members_as_percent_of_their_mean_size": 21.9}, "HSE06 against r²SCAN+rVV10": {"on_each_member's_sign": {"agree": 4, "disagree": 0}, "on_each_pair's_order": {"agree": 6, "disagree": 0}, "mean_difference": -108.0, "mean_absolute_difference_as_percent_of_the_mean_size": 21.1, "mean_absolute_difference_in_changes_between_members_as_percent_of_their_mean_size": 21.6}}}, {"quantity": "the film's gap, in eV", "methods_and_checks": ["Single points, in VASP unless another code is named, on r²SCAN+rVV10 structures that the learned potential PET-MAD searched, at 0 K with static nuclei. One-shot HSE06 is HSE06's energy and levels on r²SCAN+rVV10's orbitals, without self-consistency. The crystals' ionisation energies in HSE06, one-shot or self-consistent, against 9 from photoemission on oxides and GaN: 7% off on average (our mark is 10%), and 3 are too large in size; the changes between them are 71% off (mark 50%), and 24 of 27 go the right way. This missed our marks. A search with twice the effort, from another seed, found a lower form, by over 0.02 J/m², in 0 of 40 bare films that keep their phase. The largest gain was 0.00 J/m², or 0% of their mean surface energy. The records give the forms so found, but a film with no such start may have missed as much. One-shot gaps are wider than self-consistent ones by 10% in TiO2, 32% in CeO2, and within 5% of them in our other compounds that had both."], "members": [{"member": "3 layers", "r²SCAN+rVV10": 1.78, "one-shot HSE06": 3.12, "HSE06": 3.03}, {"member": "5 layers", "r²SCAN+rVV10": 1.57, "one-shot HSE06": 2.89, "HSE06": 2.83}, {"member": "7 layers", "r²SCAN+rVV10": 1.43, "one-shot HSE06": 2.75, "HSE06": 2.69}, {"member": "8 layers", "r²SCAN+rVV10": 1.38, "one-shot HSE06": 2.69, "HSE06": 2.64}, {"member": "10 layers", "r²SCAN+rVV10": 1.3, "one-shot HSE06": 2.62}, {"member": "11 layers", "r²SCAN+rVV10": 1.27, "one-shot HSE06": 2.59}, {"member": "14 layers", "r²SCAN+rVV10": 1.2, "one-shot HSE06": 2.53}], "agreement": {"margin": 0.05, "all methods": {"on_each_member's_sign": {"agree": 7, "disagree": 0}, "on_each_pair's_order": {"agree": 19, "disagree": 0, "too_close_to_tell": 2}}, "one-shot HSE06 against r²SCAN+rVV10": {"on_each_member's_sign": {"agree": 7, "disagree": 0}, "on_each_pair's_order": {"agree": 19, "disagree": 0, "too_close_to_tell": 2}, "mean_difference": 1.32, "mean_absolute_difference_as_percent_of_the_mean_size": 93.3, "mean_absolute_difference_in_changes_between_members_as_percent_of_their_mean_size": 4.5}, "HSE06 against r²SCAN+rVV10": {"on_each_member's_sign": {"agree": 4, "disagree": 0}, "on_each_pair's_order": {"agree": 5, "disagree": 0, "too_close_to_tell": 1}, "mean_difference": 1.26, "mean_absolute_difference_as_percent_of_the_mean_size": 81.7, "mean_absolute_difference_in_changes_between_members_as_percent_of_their_mean_size": 2.2}}}, {"quantity": "the crystal's ionisation energy through the film's faces, as their mean, in eV", "methods_and_checks": ["Single points, in VASP unless another code is named, on r²SCAN+rVV10 structures that the learned potential PET-MAD searched, at 0 K with static nuclei. One-shot HSE06 is HSE06's energy and levels on r²SCAN+rVV10's orbitals, without self-consistency. The crystals' ionisation energies in HSE06, one-shot or self-consistent, against 9 from photoemission on oxides and GaN: 7% off on average (our mark is 10%), and 3 are too large in size; the changes between them are 71% off (mark 50%), and 24 of 27 go the right way. This missed our marks. A search with twice the effort, from another seed, found a lower form, by over 0.02 J/m², in 0 of 40 bare films that keep their phase. The largest gain was 0.00 J/m², or 0% of their mean surface energy. The records give the forms so found, but a film with no such start may have missed as much. One-shot gaps are wider than self-consistent ones by 10% in TiO2, 32% in CeO2, and within 5% of them in our other compounds that had both."], "members": [{"member": "3 layers", "r²SCAN+rVV10": 5.97, "one-shot HSE06": 7.02, "HSE06": 6.7}, {"member": "5 layers", "r²SCAN+rVV10": 6.28, "one-shot HSE06": 7.33, "HSE06": 7.06}, {"member": "7 layers", "r²SCAN+rVV10": 6.23, "one-shot HSE06": 7.28, "HSE06": 7.03}, {"member": "8 layers", "r²SCAN+rVV10": 6.23, "one-shot HSE06": 7.28, "HSE06": 7.03}, {"member": "10 layers", "r²SCAN+rVV10": 6.19, "one-shot HSE06": 7.24}, {"member": "11 layers", "r²SCAN+rVV10": 6.2, "one-shot HSE06": 7.25}, {"member": "14 layers", "r²SCAN+rVV10": 6.18, "one-shot HSE06": 7.23}], "agreement": {"margin": 0.05, "all methods": {"on_each_member's_sign": {"agree": 7, "disagree": 0}, "on_each_pair's_order": {"agree": 9, "disagree": 0, "too_close_to_tell": 12}}, "one-shot HSE06 against r²SCAN+rVV10": {"on_each_member's_sign": {"agree": 7, "disagree": 0}, "on_each_pair's_order": {"agree": 9, "disagree": 0, "too_close_to_tell": 12}, "mean_difference": 1.05, "mean_absolute_difference_as_percent_of_the_mean_size": 17.0, "mean_absolute_difference_in_changes_between_members_as_percent_of_their_mean_size": 0.0}, "HSE06 against r²SCAN+rVV10": {"on_each_member's_sign": {"agree": 4, "disagree": 0}, "on_each_pair's_order": {"agree": 3, "disagree": 0, "too_close_to_tell": 3}, "mean_difference": 0.777, "mean_absolute_difference_as_percent_of_the_mean_size": 12.6, "mean_absolute_difference_in_changes_between_members_as_percent_of_their_mean_size": 24.7}}}, {"quantity": "the mean surface stress, in N/m", "methods_and_checks": ["Single points, in VASP unless another code is named, on r²SCAN+rVV10 structures that the learned potential PET-MAD searched, at 0 K with static nuclei. One-shot HSE06 is HSE06's energy and levels on r²SCAN+rVV10's orbitals, without self-consistency. It hasn't been checked against measurements. A search with twice the effort, from another seed, found a lower form, by over 0.02 J/m², in 0 of 40 bare films that keep their phase. The largest gain was 0.00 J/m², or 0% of their mean surface energy. The records give the forms so found, but a film with no such start may have missed as much."], "members": [{"member": "3 layers", "r²SCAN+rVV10": -0.58}, {"member": "5 layers", "r²SCAN+rVV10": -0.79}, {"member": "7 layers", "r²SCAN+rVV10": -0.79}, {"member": "8 layers", "r²SCAN+rVV10": -0.78}, {"member": "10 layers", "r²SCAN+rVV10": -0.76}, {"member": "11 layers", "r²SCAN+rVV10": -0.87}, {"member": "14 layers", "r²SCAN+rVV10": -0.71}]}]}